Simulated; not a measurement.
{"formula": "HfS2", "space_group": "Fd-3m", "property": "point defect", "of": {"defect": "O on S's site"}, "method": {"name": "DD-RSH-CAM supercell at one k-point, with the atoms held where r²SCAN left them after a search in PBEsol, and corrected for its size", "program": "VASP 6.6.1, with our DFT code for the band gap and the permittivities, and pydefect 0.10.1 for the correction"}, "notes": ["An electron that might trap itself beside it wasn't sought. Only the nearest neighbours are listed, so longer bonds may be left out."], "values": {"host_band_gap_eV": 1.67, "stable_charges": [0], "transition_levels": []}, "structure": {"origin_choice": 2, "cell": {"a": 10.359}, "sites": [["Hf", "16c", 0, 0, 0], ["S", "32e", 0.246, 0.246, 0.246]], "relaxed_in": "r²SCAN", "starting_structure": "a calculated one from the Alexandria database"}, "ground_state": {"method": "r²SCAN", "program": "our DFT code", "energy_above_hull_meV_per_atom": 9, "magnetic_order": "none"}, "notes_on_the_results": {"notes": ["Charges from +2 to −2 were calculated, in a supercell of 48 atoms whose images lie 10.4 Å apart. There, at one mean-value k-point, away from Γ, VASP relaxed 14 defect structures with PBEsol, and then, with r²SCAN, the best at each charge that the defect held. A relaxation stops, often at its first step in the second functional, once it is predicted to gain under 4 meV more in the first or 8 meV in the second, and that gain is counted. One that runs out of steps may have up to 50 meV left. The size correction (after Kumagai and Oba) uses a static permittivity of 34.", "VASP then ran DD-RSH-CAM on one of the defect's structures and on the perfect cell, with the atoms held. Those are the states that were stable in r²SCAN or might become so, and the hybrid hasn't tested any other charge. The valence-band top is the perfect cell's highest level, moved by r²SCAN's step from its k-point to the true top, and the gap of 1.7 eV is DD-RSH-CAM's by our DFT code. These values leave out spin–orbit coupling, which narrows the ground state's gap by 0.05 eV. DD-RSH-CAM's share of exact exchange falls from 100% at short range to 14% at long range, which is the inverse of the crystal's electronic permittivity, and is half way between at 0.4 Å. Where a band edge is made of d levels whose shell isn't full, DD-RSH-CAM's gap can be far too wide: by 1 to 3 eV in the monoxides from MnO to NiO (Liu et al., 2020, J. Phys.: Condens. Matter 32, 015502). In our tests it is 0.7 eV too wide in TiO₂, whose shell is empty, and in LiCoO₂, whose cobalt has no moment, it is 6.5 eV where HSE06 gives 4.2.", "The defect is neutral at every Fermi level, with no level found in the gap. No positive state was found to be stable in the gap. No negative state was found to be stable in the gap.", "Counting from the valence-band top, the study from r²SCAN's energies, in HSE06's gap of 1.4 eV, has no level in the gap.", "At a charge of 0, it has 3 Hf at 2.11 Å, where S had 3 Hf at 2.55 Å, and lies 0.6 Å off the site.", "The remaining notes are on the crystal's structure and ground state.", "The crystal lies 9 meV per atom above another structure of this formula, one from the Materials Project in space group P-3m1.", "At its size, the gap in r²SCAN is typically 20 to 40% too narrow, by our tests, and can be under half the real one."], "on_the_method": {"known_error": "This sort of defect wasn't checked systematically, but donors' levels deeper than 0.1 eV were 0.4 eV from measured ones on average, and anion vacancies' 0.2 eV."}}, "run_times": {"this_property": ["Our DFT code, r²SCAN DFPT permittivity and Born charges with their ground state (12 atoms, 5×5×5 k-mesh, further k-points of its own for the field's response): 22 s on 16 vCPUs (AMD EPYC).", "Our DFT code, RPA@r²SCAN dielectric matrix at one q-point with its ground state (12 atoms, 4 k-points, 1,159 empty bands, 150 eV screening cutoff): 27 s on 16 vCPUs (AMD EPYC).", "Our DFT code, DD-RSH-CAM single point (12 atoms, 4×4×4 k-mesh): 45 s on 16 vCPUs (AMD EPYC).", "Our DFT code, HSE06 single point (12 atoms, 4×4×4 k-mesh): 33 s on 16 vCPUs (AMD EPYC).", "Our DFT code, r²SCAN single point with band energies (12 atoms, 4×4×4 k-mesh, bands at 4 k-points): 11 s on 4 vCPUs (AMD EPYC).", "Our DFT code, r²SCAN DFPT Γ-point phonons, permittivity and Born charges with their ground state (12 atoms, 5×5×5 k-mesh, further k-points of its own for the field's response): 56 s on 16 vCPUs (AMD EPYC).", "pydefect, finite-size charge corrections, 17 runs: 2 to 4 s each on 4 vCPUs (AMD EPYC), summing to 47 s.", "Its runs, timed or not, include those on the perfect crystal, and the semilocal search for the defect's structures."]}}